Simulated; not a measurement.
{"property": "capture of carriers at a defect's level", "host": "diamond", "formula": "C", "space_group": "Fd-3m", "defect": "Al on a site of C next to S on a site of C", "symbol": "Al_C–S_C", "level": "(0/-1)", "series": ["Capture at the levels of Al_C–S_C in diamond", "Capture at the (0/-1) level of Al_C in diamond, alone and with a neighbouring defect", "Capture at the (0/-1) level of S_C in diamond, alone and with a neighbouring defect"], "method": "Every value is calculated by DFT, and not measured, in our plane-wave PAW DFT code. Each is under its method's name: the screened hybrid HSE06; DD-r²SCAN, which is r²SCAN with a share of 1/ε∞ = 0.173 of unscreened exact exchange; the middle-range hybrid HISS; or plain r²SCAN, whose gap is too narrow. The cell has 216 sites, on r²SCAN's lattice, with a shifted 2×2×2 k-mesh and smooth cutoffs centred on 390 eV (HSE06, DD-r²SCAN, HISS and r²SCAN). Each charge's start came from a search of many sites, shapes and spins in r²SCAN and HSE06, on an earlier build. HSE06 relaxed those starts. To find two states that a downhill path joins, one charge's structure is then given the other charge and relaxed. Each method relaxed both states at those spins, and followed each along the line through the minima, with closed shells kept unpolarised. Lower electronic states were searched for at both minima's structures, and not at the other points. The points take a looser SCF tolerance than the default, which moved a test's energy by under 0.2 meV. Where the carrier leaves its orbital on the defect, the difference of the two curves is extended as a straight line. Levels have Kumagai and Oba's correction (Phys. Rev. B 89, 195205), and count from that method's own band edges. Cross-sections follow Alkauskas, Yan and Van de Walle (Phys. Rev. B 90, 075202), on each method's anharmonic curves. All take HSE06's electron–phonon coupling with the bands within 26 meV of the edge, uncorrected for the cell's charge, and a point charge's Sommerfeld factor at HSE06's harmonic mean mass. That analysis is by our own code. There is no spin–orbit coupling, dispersion term, vibrational entropy or narrowing of the gap by vibrations.", "lab_check": {"result": "This kind missed most of the marks that were set before it was compared with measurements. Only its levels passed. The figures are HSE06's, mostly for Si, Ge and GaN, and no gate oxide or silicon nitride was checked.", "levels": "Passed in HSE06 and DD-r²SCAN, and missed in the other two. 55 of 57 were found, and missed by 0.13 eV on average (10% of the gap), and by up to 0.67. DD-r²SCAN's missed by 0.13, HISS's by 0.18 and r²SCAN's by 0.28. Differences within a host missed by 0.14 eV, which is 90% of their mean size, though those over 0.2 eV had the right sign in 93% of pairs. The only three in oxides (Ga₂O₃ and ZnO) were all about 0.4 eV too shallow (34 to 71% of their depth). HSE06's gaps of GaN and AlN are 8% too narrow, and the other hybrids' 5 to 16% too wide. Oxides' gaps may be further off.", "relaxation_energies": "Missed. 20 were too large by 0.17 eV on average (53% of the measured mean), as an offset and not a factor, and the other hybrids' were larger still. In GaN about 0.07 eV of that comes from how the measured ones are defined. Changes within a host were good to 28%, and those over 0.1 eV had the right sign in 96% of pairs. Ten phonon energies were 37% too low, largely as they leave out the ions beyond the cell.", "light": "Missed. All 16 energies were too low, by 0.45 eV on average (17%; DD-r²SCAN's missed by 12% and HISS's by 11%) and by up to 1.3 in ZnO, though changes over 0.2 eV within a host all had the right sign. Ten widths in GaN were within 11% on average, but their order was unreliable.", "cross_sections": "Missed badly. 30 of 44 got a value. The 16 that release under three times their relaxation energy were off by a median factor of 10, and by up to 10⁵. The other 14 were off by a median factor of about 6,000, and by up to 10¹⁰ or more, nearly all too low, as were all 7 at attractive centres.", "barriers": "Missed. The cross-sections' own had a value for only 11, which missed by 0.02 eV on average, or as much as their size. Of the 16 classical barriers on the curves, 8 were under 0.1 eV, and the rest were 0.12 to 2.3 eV. So a high barrier or a small cross-section here doesn't show that the real capture is slow."}, "known_error": "A random sample, of 69 levels of 25 defects, was repeated in HSE06 in a cell about twice as large, at one k-point. In gaps over 2 eV the levels moved by 0.3% of the gap on average, the relaxation energies by 1.5% of their mean and the barriers by 5% of theirs. In narrower gaps those were 1.3%, 7% and 27%, the last mostly in a few cases. Cross-sections typically moved under twofold, but at worst by over 10⁵ (in Ge). By the later, fuller set of those repeats, about one in nine distances between the minima, and one in seven Huang–Rhys factors, moved by 10% or more. Searching 26 crossings in all coordinates changed their barriers by about 20% of their mean, and lowered 5 by over 0.1 eV. In a small cell, VASP's HSE06 repeated 172 sums of the two relaxation energies to 0.3% of their mean in the wider gaps, and to 0.5% in the narrower. In one more it ended in another electronic state, and was 55% higher. A barrier that rests on an extended curve is rough. Searching 61 defects again, with three times the random moves, found a lower state at 7 of their 183 stable charges (4%).", "definitions": "Q is the mass-weighted distance along the straight line from the higher charge's minimum (x = 0) to the lower's (x = 1). A charge's relaxation energy is its energy at the other's structure above its own minimum. Its phonon energy is from the cell's curvature along Q about that minimum, and its Huang–Rhys factor counts the phonons in its relaxation. A barrier on the curves is the least classical energy at which the two states meet, with the carrier at its band's edge. Tunnelling or a crossing off the line can make a real activation energy far lower, and a repulsive centre's field adds to it. Marcus's is (released − λ)²/4λ, for the mean relaxation energy λ, where the two are within twofold. A capture is inverted if it releases more than the final charge's relaxation energy. Light's energies are vertical ones, between the level and that band's edge. They're given where they lie in the gap and both charges keep the carrier on the defect, and don't show that it glows. A width is at half height, for a Gaussian. It takes one vibration along the line for all those in the cell, and so is narrower than they would give wherever soft and stiff ones both take part. A cross-section is for direct capture by many phonons alone, into one final structure, and is the coefficient over √(3kT/m), with the density-of-states mass. It leaves out capture through excited or hydrogen-like states, other vibrations, Auger capture and light, so a real one can be far larger. The carrier is taken to be in its band, though many oxides trap holes by themselves. A host's atom between the sites, with an empty site beside it, has sometimes just swung aside by about 1 Å, with its bonds whole. A small v is a vacancy.", "band_gap_eV": {"HSE06": 5.29, "DD-r²SCAN": 5.59, "HISS": 6.02, "r²SCAN": 4.36}, "level_above_valence_band_eV": {"HSE06": 4.48, "DD-r²SCAN": 4.7, "HISS": 5.02, "r²SCAN": 3.96}, "distance_between_the_minima_u½Å": {"HSE06": 1.58, "DD-r²SCAN": 1.58, "HISS": 1.5, "r²SCAN": 1.72}, "longest_move_of_an_atom_Å": {"HSE06": 0.18, "DD-r²SCAN": 0.18, "HISS": 0.17, "r²SCAN": 0.2}, "states": [{"charge": 0, "net_spin_μB": 1, "structure_in_HSE06": "One S lies on a 4-fold site of C, with 3 C at 1.71 to 1.72 Å and 1 Al at 2.01 Å. One Al lies 0.31 Å from a 4-fold site of C, with 6 C at 1.74 to 2.33 Å and 1 S at 2.01 Å. Those two atoms are 2.01 Å apart.", "relaxation_energy_eV": {"HSE06": 0.58, "DD-r²SCAN": 0.59, "HISS": 0.62, "r²SCAN": 0.54}, "phonon_energy_meV": {"HSE06": 40, "DD-r²SCAN": 40, "HISS": 45, "r²SCAN": 32}, "Huang_Rhys_factor": {"HSE06": 14.0, "DD-r²SCAN": 15.0, "HISS": 14.0, "r²SCAN": 17.0}}, {"charge": -1, "net_spin_μB": 0, "structure_in_HSE06": "One S lies 0.38 Å from a 4-fold site of C, with 3 C at 1.72 to 1.75 Å and 1 Al at 1.99 Å. One Al lies on a 4-fold site of C, with 3 C at 1.75 to 1.76 Å and 1 S at 1.99 Å. Those two atoms are 1.99 Å apart.", "relaxation_energy_eV": {"HSE06": 0.57, "DD-r²SCAN": 0.56, "HISS": 0.62, "r²SCAN": 0.49}, "phonon_energy_meV": {"HSE06": 49, "DD-r²SCAN": 49, "HISS": 53, "r²SCAN": 45}, "Huang_Rhys_factor": {"HSE06": 12.0, "DD-r²SCAN": 11.0, "HISS": 12.0, "r²SCAN": 11.0}}], "electron_capture": {"reaction": "Al_C–S_C(0) + e⁻ → Al_C–S_C(-1)", "centre": "neutral", "energy_released_eV": {"HSE06": 0.82, "DD-r²SCAN": 0.89, "HISS": 1.0, "r²SCAN": 0.39}, "barrier_on_the_curves_eV": {"HSE06": 0.04, "DD-r²SCAN": 0.07, "HISS": 0.08, "r²SCAN": 0.01}, "Marcus's_barrier_eV": {"HSE06": 0.03, "DD-r²SCAN": 0.04, "HISS": 0.06, "r²SCAN": 0.01}, "emitted_light_eV": {"HSE06": 0.25, "DD-r²SCAN": 0.33, "HISS": 0.38}, "absorbed_light_that_frees_the_carrier_eV": {"HSE06": 1.4, "DD-r²SCAN": 1.47, "HISS": 1.61, "r²SCAN": 0.94}, "direct_multiphonon_cross_section_at_300_K_cm²": {"HSE06": 3.3e-15, "DD-r²SCAN": 1.7e-15, "HISS": 1.1e-15, "r²SCAN": 4.7e-15}, "its_range_among_the_hybrids_in_decades": 0.5, "in_HSE06": {"coupling_eV_per_u½Å": 0.038, "coupling_taken_at": "Al_C–S_C(-1)", "Sommerfeld_factor_at_300_K": 1.0, "coefficient_at_300_K_cm³_per_s": 5.6e-08, "cross_section_cm²": {"150 K": 3.5e-15, "450 K": 3.2e-15}, "its_activation_energy_near_300_K_eV": 0.0}}, "hole_capture": {"reaction": "Al_C–S_C(-1) + h⁺ → Al_C–S_C(0)", "centre": "attractive", "energy_released_eV": {"HSE06": 4.48, "DD-r²SCAN": 4.7, "HISS": 5.02, "r²SCAN": 3.96}, "barrier_on_the_curves_eV": {"HSE06": "over 2.5", "DD-r²SCAN": "over 2.5", "HISS": "over 2.5", "r²SCAN": "over 2.5"}, "Marcus's_barrier_eV": {"HSE06": "over 2.5", "DD-r²SCAN": "over 2.5", "HISS": "over 2.5", "r²SCAN": "over 2.5"}, "emitted_light_eV": {"HSE06": 3.9, "DD-r²SCAN": 4.11, "HISS": 4.41, "r²SCAN": 3.42}, "its_width_at_0_K_eV": {"HSE06": 0.38, "DD-r²SCAN": 0.38, "HISS": 0.4, "r²SCAN": 0.36}, "absorbed_light_that_frees_the_carrier_eV": {"HSE06": 5.04, "DD-r²SCAN": 5.26, "HISS": 5.64}, "doubts_on_the_cross_section": "In HSE06 the capture releases over three times its relaxation energy, where one vibration gives far too little, and other routes usually take over. An attractive centre often captures much faster through its hydrogen-like states.", "direct_multiphonon_cross_section_at_300_K_cm²": {"HSE06": "under 1e-24", "DD-r²SCAN": "under 1e-24", "HISS": "under 1e-24", "r²SCAN": "under 1e-24"}, "in_HSE06": {"coupling_eV_per_u½Å": 0.0069, "coupling_taken_at": "Al_C–S_C(0)", "Sommerfeld_factor_at_300_K": 16.0}}, "agreement_between_methods": {"the_level_lies": {"in the gap's upper half": "HSE06, DD-r²SCAN, HISS and r²SCAN"}, "the_lower_barrier_on_the_curves_is": {"the electron's": "HSE06, DD-r²SCAN, HISS and r²SCAN"}, "the_electron's_capture_is": {"inverted": "HSE06, DD-r²SCAN and HISS", "not inverted": "r²SCAN"}, "the_hole's_capture_is": {"inverted": "HSE06, DD-r²SCAN, HISS and r²SCAN"}, "range_of_λ_among_the_hybrids_as_percent_of_its_mean": 8}, "atoms_in_HSE06": {"orbital_that_takes_the_carrier": "By Löwdin's projections at x = 0.5 and one k-point, which can make like atoms differ, it has 28% on S1 (mostly p), 19% on C1 (mostly p) and 19% on C2 (mostly p), and 6% on the half of the atoms that is furthest from the defect.", "bonds_and_near_distances_that_change_most_Å_from_0_to_-1": ["C7–Al1 2.332 → 2.458", "C8–Al1 2.332 → 2.458", "C9–Al1 2.332 → 2.456", "C1–C10 1.479 → 1.440", "C2–C11 1.479 → 1.440", "C3–S1 1.720 → 1.755"], "columns": "atom | place at x = 0, in Å from the defect's middle | move to x = 1, in Å | moments at x = 0 and 1, in μB", "nearest_atoms": ["S1 | -0.56 0.56 -0.62 | -0.04 0.04 -0.17 | 0.32 0.00", "Al1 | 0.56 -0.56 0.62 | -0.10 0.10 -0.10 | 0.01 0.00", "C1 | -1.61 -0.55 -1.41 | -0.07 -0.06 0.01 | 0.15 0.00", "C2 | 0.55 1.61 -1.41 | 0.06 0.07 0.01 | 0.15 0.00", "C3 | -1.49 1.49 0.49 | 0.02 -0.02 -0.03 | 0.00 0.00", "C4 | 1.42 -1.42 -0.62 | 0.00 0.00 0.02 | 0.01 0.00", "C5 | -0.70 -1.41 1.47 | 0.02 0.01 -0.01 | 0.00 0.00", "C6 | 1.41 0.70 1.47 | -0.01 -0.02 -0.01 | 0.00 0.00", "C7 | 2.20 -0.34 2.27 | -0.01 -0.01 -0.01 | 0.00 0.00", "C8 | 0.34 -2.20 2.27 | 0.01 0.01 -0.01 | 0.00 0.00", "C9 | 2.20 -2.20 0.41 | -0.01 0.01 0.01 | 0.00 0.00", "C10 | -2.38 -1.34 -0.44 | -0.03 -0.03 0.01 | 0.03 0.00", "C11 | 1.34 2.38 -0.44 | 0.03 0.03 0.01 | 0.03 0.00"]}, "curves_in_HSE06": {"columns": "x | Q in u½Å | the cell's energy in eV above its own minimum, of Al_C–S_C(0) | of Al_C–S_C(-1). Brackets mark a point that the curve leaves out, as one charge's electrons are changing their state there or before it, and a dash one that wasn't obtained.", "points": ["-2.91 | -4.60 | (2.219) | –", "-1.27 | -2.00 | (0.380) | (1.633)", "-0.52 | -0.82 | 0.109 | 1.084", "0.00 | 0.00 | 0.000 | 0.567", "0.25 | 0.40 | 0.033 | 0.343", "0.50 | 0.79 | 0.135 | 0.162", "0.75 | 1.19 | 0.316 | 0.043", "1.00 | 1.58 | 0.578 | 0.000", "1.46 | 2.31 | 1.285 | 0.162", "1.87 | 2.96 | 2.183 | 0.619", "2.29 | 3.62 | 3.349 | 1.413", "2.71 | 4.29 | 4.843 | 2.608"]}, "host_crystal": {"primitive_cell_Å": ["0.0000 1.7799 -1.7799", "-1.7799 -1.7799 0.0000", "0.0000 1.7799 1.7799"], "supercell_matrix": [[-3, 0, 3], [-3, 0, -3], [-3, -6, -3]], "nearest_image_Å": 10.7, "means_over_directions_in_r²SCAN": {"optical_permittivity": 5.78, "static_permittivity": 5.78}, "masses_of_one_band_and_valley_in_HSE06": {"electron": {"density_of_states": 0.48, "harmonic_mean": 0.37}, "hole": {"density_of_states": 0.61, "harmonic_mean": 0.33}}}, "run_times": ["HSE06 relaxation and search for lower electronic states in our DFT code, 3 runs (216 atoms): 24 to 39 s each on one H100.", "HSE06 in our DFT code: both charges' relaxations, the points of both curves, and the searches for lower electronic states (216 atoms): 236 s on one H100.", "HSE06 relaxation of the perfect supercell, and band edges in the primitive cell, in our DFT code (216 atoms): 9 s on one H200.", "HSE06 electron–phonon couplings with the band edges in our DFT code (216 atoms): 100 s on one H100.", "DD-r²SCAN in our DFT code: both charges' relaxations, the points of both curves, and the searches for lower electronic states (216 atoms): 237 s on one H100.", "DD-r²SCAN relaxation of the perfect supercell, and band edges in the primitive cell, in our DFT code (216 atoms): 15 s on one H200.", "HISS in our DFT code: both charges' relaxations, the points of both curves, and the searches for lower electronic states (216 atoms): 268 s on one H100.", "HISS relaxation of the perfect supercell, and band edges in the primitive cell, in our DFT code (216 atoms): 27 s on one H200.", "r²SCAN in our DFT code: both charges' relaxations, the points of both curves, and the searches for lower electronic states (216 atoms): 904 s on 32 vCPUs (Intel Xeon 6975P-C).", "r²SCAN relaxation of the perfect supercell, and band edges in the primitive cell, in our DFT code (216 atoms): 27 s on 32 vCPUs (Intel Xeon)."]}